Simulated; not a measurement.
{"formula": "BiCuMgS3", "space_group": "P2_1/m", "property": "spin–orbit splittings at the band edges", "method": {"name": "r²SCAN with spin–orbit coupling", "program": "dft", "known_error": "In our tests on 11 semiconductors with no atom heavier than tellurium, r²SCAN's split-off energies were typically 5% under the measured ones (in Carrier and Wei, arXiv:cond-mat/0403409), while its gaps are usually too narrow, and its spin splittings have had only one test against measurement (Sakano et al., arXiv:1205.3005)."}, "notes": ["The bands, and so the gap, were made self-consistent with spin–orbit coupling, with no atom moved.", "The crystal has an inversion, which with time reversal keeps every level twofold, so no band's spins are split.", "Coordinates of k are in the reciprocal axes of the conventional cell.", "The remaining notes are on the crystal's structure and ground state.", "The ground state's two gaps alone don't show whether spin–orbit coupling has inverted the bands.", "r²SCAN puts Cu's and Ag's filled d levels too high, so such a compound's gap is typically 0.6 to 1.1 eV too narrow, and can close.", "With spin–orbit coupling a gap in r²SCAN is usually too narrow, unless the bands are inverted, so it needn't be nearer the real one than the gap without."], "caution": "Some of these results are doubtful; see the notes after them.", "structure": {"cell": {"a": 7.793, "b": 3.857, "c": 8.235, "beta": 103.99}, "sites": [["Bi", "2e", 0.1905, 0.25, 0.2154], ["Cu", "2e", 0.0888, 0.25, 0.566], ["Mg", "2e", 0.6665, 0.25, 0.1682], ["S", "2e", 0.0993, 0.25, 0.8631], ["S", "2e", 0.5734, 0.25, 0.8517], ["S", "2e", 0.766, 0.25, 0.4816]], "relaxed_in": "r²SCAN", "starting_structure": "a calculated one from the Alexandria database"}, "values": {"r²SCAN_gap_without_the_coupling_eV": 0.76, "r²SCAN_gap_with_the_coupling_eV": 0.17, "valence_top_at": "zone-boundary point k = (0.5, 0, −0.5)", "conduction_bottom_at": "zone-boundary point k = (0.5, 0, −0.5)", "valence_spin_splitting_meV": 0, "valence_spin_splitting_coefficient_α_eV_Å": 0, "conduction_spin_splitting_meV": 0, "conduction_spin_splitting_coefficient_α_eV_Å": 0}, "ground_state": {"method": "r²SCAN", "program": "dft", "energy_above_hull_meV_per_atom": 78, "magnetic_order": "none"}, "notes_on_the_results": {"notes": ["In so narrow a gap the coupling may have inverted the bands, which this calculation doesn't check.", "Without the coupling, neither edge is a threefold level that lies clear of the other bands, so no split-off energy is given."]}, "run_times": {"this_property": ["r²SCAN+SOC single point with band energies (12 atoms, 72 k-points, with a search for the band edges over many further k-points): 13 s on 16 vCPUs (AMD EPYC)."]}}